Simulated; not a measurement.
{"formula": "Nb2P4O15", "space_group": "P2_1", "property": "point defect", "of": {"defect": "N on O's site", "site": ["O", "2a", 0.4818, 0.7692, 0.7213]}, "method": {"name": "HSE06 supercell at one k-point, with the atoms held where r²SCAN left them after a search in PBEsol, and corrected for its size", "program": "VASP 6.6.1, with our DFT code for the band gap and the permittivities, and pydefect 0.10.1 for the correction"}, "notes": ["Charges from +3 to −1 were calculated, in a supercell of 84 atoms whose images lie 10.7 Å apart. There, at one mean-value k-point, away from Γ, VASP relaxed 17 defect structures with PBEsol, and then, with r²SCAN, the best at each charge that the defect held. A relaxation stops, often at its first step in the second functional, once it is predicted to gain under 4 meV more in the first or 8 meV in the second, and that gain is counted. One that runs out of steps may have up to 50 meV left. The size correction (after Kumagai and Oba) uses a static permittivity of 6.6 to 8.3 by axis. Of three sites it is on the one that is lowest at a charge of −1, by 0.80 and 1.78 eV in PBEsol. Its other charges were started only there, and on another site its levels may differ. Of the 30 sites that O has, only three were calculated.", "Only the nearest neighbours are listed, so longer bonds may be left out.", "The remaining notes are on the crystal's structure and ground state.", "In a wide-gap oxide of Ti, V, Nb, Ta, Mo or W, the gap in r²SCAN is typically 0 to 15% below the measured edge of absorption, by our tests."], "caution": "Some of these results are doubtful; see the notes after them.", "values": {"host_band_gap_eV": 5.34, "stable_charges": [3, 2, 1, -1], "transition_levels": [{"charges": "+3/+2", "above_valence_band_eV": 0.24, "below_conduction_band_eV": 5.1}, {"charges": "+2/+1", "above_valence_band_eV": 1.47, "below_conduction_band_eV": 3.87}, {"charges": "+1/-1", "above_valence_band_eV": 2.71, "below_conduction_band_eV": 2.63}]}, "structure": {"cell": {"a": 8.435, "b": 6.649, "c": 10.951, "beta": 105.79}, "sites": [["Nb", "2a", 0.1961, 0, 0.4017], ["Nb", "2a", 0.2158, 0.9766, 0.8975], ["P", "2a", 0.1732, 0.6731, 0.1432], ["P", "2a", 0.1901, 0.2971, 0.6577], ["P", "2a", 0.413, 0.6149, 0.6113], ["P", "2a", 0.4163, 0.3512, 0.1456], ["O", "2a", 0.0153, 0.5566, 0.094], ["O", "2a", 0.0355, 0.4152, 0.5983], ["O", "2a", 0.1606, 0.2149, 0.3159], ["O", "2a", 0.1707, 0.809, 0.7769], ["O", "2a", 0.1735, 0.809, 0.2534], ["O", "2a", 0.1993, 0.2271, 0.7909], ["O", "2a", 0.2193, 0.1273, 0.5739], ["O", "2a", 0.2218, 0.7826, 0.0376], ["O", "2a", 0.2815, 0.7108, 0.5113], ["O", "2a", 0.3089, 0.1986, 0.0661], ["O", "2a", 0.319, 0.5193, 0.1975], ["O", "2a", 0.3451, 0.4425, 0.6823], ["O", "2a", 0.4463, 0.0215, 0.4294], ["O", "2a", 0.464, 0.957, 0.9143], ["O", "2a", 0.4818, 0.7692, 0.7213]], "relaxed_in": "r²SCAN", "starting_structure": "a calculated one from the Materials Project"}, "ground_state": {"method": "r²SCAN", "program": "our DFT code", "energy_above_hull_meV_per_atom": 15, "magnetic_order": "none"}, "notes_on_the_results": {"notes": ["VASP then ran HSE06 on five of the defect's structures and on the perfect cell, with the atoms held. Those are the states that were stable in r²SCAN or might become so, and the hybrid hasn't tested any other charge. The valence-band top is the perfect cell's highest level, moved by r²SCAN's step from its k-point to the true top, and the gap of 5.3 eV is HSE06's by our DFT code.", "As the Fermi level rises through the gap, the defect's charge goes from +3 to +2, then +1, then −1. (+3/+2) lies 0.24 eV above the valence-band top and 5.10 eV below the conduction-band bottom. (+2/+1) lies 1.47 eV above the valence-band top and 3.87 eV below the conduction-band bottom. (+1/−1) lies 2.71 eV above the valence-band top and 2.63 eV below the conduction-band bottom. It takes more than one electron at once (negative U), and there the charge 0 lies 0.45 eV higher.", "Counting from the valence-band top, the study from r²SCAN's energies, in the same gap, has (+3/+2) at 0.36 eV; (+2/+1) at 1.54 eV; (+1/−1) at 2.66 eV.", "At a charge of −1, it has 2 P at 1.53 Å, where O had 2 P at 1.57 Å. At a charge of +1, it has 1 O at 1.40 Å and 2 P at 1.69 Å, where O had 2 P at 1.57 Å, and lies 0.8 Å off the site, and 2 O atoms have moved 0.7 to 0.8 Å towards the defect's site. At a charge of +2, with one unpaired electron and 87% of the atoms' spin on one N and one O, it has 1 O at 1.32 Å and 1 P at 1.77 Å, where O had 2 P at 1.57 Å (of which 1 P is now 1.78 Å away), and lies 0.8 Å off the site, and 2 O atoms have moved 0.7 to 0.8 Å towards the defect's site. At a charge of +3, it has 1 O at 1.22 Å, where O had 2 P at 1.57 Å (of which 2 P are now 1.88 to 1.91 Å away), and lies 0.8 Å off the site, and one O atom has moved 0.8 Å towards the defect's site.", "At a charge of +3, HSE06 leaves a force of 1.9 eV/Å, net of any in the perfect cell, on an atom, so that state might gain up to some tenths of an eV by relaxing.", "That near the valence-band top, and at so high a charge, (+3/+2) may not lie in the gap at all, given the error of the correction for the cell's size.", "In the study in r²SCAN, the last hole at a charge of +3 is bound hardly more deeply, if at all, than one that traps itself in the perfect crystal, which gains 1.08 eV with its self-interaction avoided. So it may belong or pass to the host, and that charge may not be stable. In such a compound of Nb, HSE06's gap may be too wide as well as too narrow, and the levels' depths err with it.", "The remaining notes are on the crystal's structure and ground state.", "The crystal's relaxation began in space group P1 with 42 atoms in the primitive cell, and ended within 0.03 Å of the higher symmetry of space group P2_1."], "on_the_method": {"known_error": "Only two deep acceptors' levels were checked, which were 0.06 and 0.13 eV deeper than measured."}}, "run_times": {"this_property": ["Our DFT code, r²SCAN single point, 2 runs (42 atoms): 22 s (18 k-points) and 73 s (72 k-points) on 16 vCPUs (Intel Xeon).", "Our DFT code, HSE06 single point with band energies (42 atoms, 12 k-points, bands at 1 k-point): 7.6 min on 16 vCPUs (Intel Xeon).", "Our DFT code, r²SCAN single point with band energies (42 atoms, 45 k-points, bands at 4 k-points): 46 s on 16 vCPUs (Intel Xeon).", "Our DFT code, r²SCAN DFPT Γ-point phonons, permittivity and Born charges with their ground state (42 atoms, 18 k-points, further k-points of its own for the field's response): 4.5 min on 16 vCPUs (AMD EPYC).", "pydefect, finite-size charge corrections, 22 runs: 2 to 7 s each on 4 vCPUs, summing to 61 s.", "Its runs, timed or not, include those on the perfect crystal, and the semilocal search for the defect's structures."]}}